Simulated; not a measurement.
{"formula": "K2SiTe5", "space_group": "I4/mcm", "property": "electric field gradients and quadrupole couplings", "method": {"name": "r²SCAN+rVV10", "program": "dft", "known_error": "In our tests on 74 crystals, 83 quadrupole couplings of various elements lay typically 10% from the measured ones, and within 25% four times in five, though small ones can be far off."}, "notes": ["The gradients are for atoms at rest. Vzz is the tensor's principal value of largest size. A coupling is the size of eQVzz/h, for the isotope's tabulated quadrupole moment Q (Stone, IAEA, INDC(NDS)-0833, 2021). A site's number counts its element's sites in the structure's order.", "Spin–orbit coupling is left out, which can move the gradients at and beside Te. In our tests it moved some heavy elements' by next to nothing, and Bi's in Bi₂Se₃ by over half.", "The remaining notes are on the crystal's structure and ground state.", "Without spin–orbit coupling, a narrow gap in r²SCAN+rVV10 of a compound of Sb, Te, Hg or Tl can be too wide as well as too narrow.", "With spin–orbit coupling a gap in r²SCAN+rVV10 is usually too narrow, so it needn't be nearer the real one than the gap without."], "structure": {"cell": {"a": 8.381, "c": 15.266}, "sites": [["K", "4a", 0, 0, 0.25], ["K", "4c", 0, 0, 0], ["Si", "4b", 0, 0.5, 0.25], ["Te", "4d", 0, 0.5, 0], ["Te", "16l", 0.1705, 0.6705, 0.1478]], "relaxed_in": "r²SCAN+rVV10", "starting_structure": "a calculated one, made by putting other elements into a structure from the Materials Project or the Crystallography Open Database and relaxing it with the learned potential PET-OMat"}, "values": {"sites": {"K1": {"Vzz_1e21_V_per_m2": 1.59, "asymmetry": 0.0, "Vzz_axis": "along c (towards a neighbouring K)", "isotope": "39K", "quadrupole_coupling_size_MHz": 2.32, "highest_NQR_line_MHz": 1.16}, "K2": {"Vzz_1e21_V_per_m2": 0.53, "asymmetry": 0.0, "Vzz_axis": "along c (towards a neighbouring K)", "isotope": "39K", "quadrupole_coupling_size_MHz": 0.772, "highest_NQR_line_MHz": 0.386}, "Si": {"Vzz_1e21_V_per_m2": -0.73, "asymmetry": 0.0}, "Te1": {"Vzz_1e21_V_per_m2": -96.1, "asymmetry": 0.06}, "Te2": {"Vzz_1e21_V_per_m2": -50.5, "asymmetry": 0.41}}}, "ground_state": {"method": "r²SCAN+rVV10", "program": "dft", "energy_above_hull_meV_per_atom": 5, "magnetic_order": "none"}, "run_times": {"this_property": ["r²SCAN+rVV10 single point with electric field gradients (16 atoms, 75 k-points): 51 s on 4 vCPUs (Intel Xeon)."]}}